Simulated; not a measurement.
{"step": "Co(tmeda)* → Co* + tmeda*", "abbreviations": {"tmeda": "tetramethylethylenediamine, C6H16N2"}, "face": "Co(0001)", "about": "Part of a network of reactions for the thermal atomic layer deposition of Co on itself. The slab was cut from the crystal at rev-vdW-DF2's lattice (a = 2.478, c = 4.003 Å), and is 6.0 Å thick, with its lowest 50% of atoms held. It's a magnet in rev-vdW-DF2, with up to 1.7 μB on an atom, and the learned potentials that proposed its structures take no spin. In rev-vdW-DF2's tests of this slab with Cl, CO and an adatom, a finer k-mesh than the energies' moved an energy of adsorption by up to 0.02 eV (1.2%), a wider cell (where the site was the same) by 0.01 eV (0.7%), and more held layers by 0.02 eV (0.9%), where the percentages are of those energies' mean size. r²SCAN+rVV10 makes the clean slab a stronger magnet than rev-vdW-DF2 does (1.80 μB an atom against 1.67), and can stand apart on it: counted from CH₄ and H₂, it puts a C atom 0.67 eV higher, against at most 0.13 on the pure metals without spin.", "method": "Plane-wave PAW DFT in our DFT code. rev-vdW-DF2 made the structures and vibrations, from starts that learned potentials proposed, and r²SCAN+rVV10, optB88-vdW and RPBE are single points on those structures. optB88-vdW is close kin to rev-vdW-DF2, so their agreement shows little, and RPBE has no dispersion, so it binds large fragments too weakly. A star marks what is adsorbed. Each fragment is alone in its cell on a clean face, where a film that grows is crowded and rough. Energies are electronic, with no zero-point energy unless they say so. The slab is Co64, with its lowest 32 atoms held, in a cell of 0.85 nm² by 25 Å, with a dipole correction. Its k-mesh is 2×2 shifted for structures and 3×3 shifted for energies, which are extrapolated from a Gaussian smearing of 0.2 eV. Each energy had a search for lower electronic states. rev-vdW-DF2's also tested for a magnet, and the other methods have spin only where it found one. Wavenumbers are with the slab held still, so by the reduced mass the stretch of a bond to one of its atoms is too low, by up to about half where that atom is much the lighter. Reactants and products are each at their lowest found, and apart, from runs that aren't among those timed here. Atoms count as bonded within 1.22 times the sum of their covalent radii plus 0.1 Å, and hollows of different stacking aren't told apart.", "search": "The learned potential PET-MAD began 64 scans, and refined the lowest. Another learned potential climbed from 32 copies of the lowest tops. DFT tried 4 of the lowest paths, and a lower one may exist. Moves between sites and conformers are taken to be faster than the step. One calculator jumped between all these structures, which is the likely cause of any warning on its trajectory's energy.", "known_errors": ["Against 15 barriers of small molecules on Ru, Rh, Ir and NiAl, derived from measurements (three are those of functionals that match molecular beams, one of them RPBE), the mean absolute error was 0.41 eV (46% of the mean size) in rev-vdW-DF2, 0.50 (55%) in r²SCAN+rVV10, 0.35 (39%) in optB88-vdW and 0.16 (18%) in RPBE. On average rev-vdW-DF2 put the 7 from the gas 0.56 eV (77%) too low, the 5 splittings on the surface 0.29 eV (31%) too low and the 3 recombinations 0.28 eV (22%) too high. In rev-vdW-DF2, 29 differences between them of over 0.2 eV (0.87 on average) were 58% off, and 86% had the right sign. So rev-vdW-DF2 missed our pass mark (0.2 eV and 25%, with differences under 50% off and 85% right in sign). RPBE met it. Trends between faces are barely tested. No measured case had a halogen, a precursor or a large ligand, or was on Mo or a silicide.", "In all 26 whole reactions that were checked against tabulated enthalpies (of metal halides, carbonyls and RuO₄), all four methods put the way from the gaseous precursor to the film too far uphill, by a mean 1.6 to 1.9 eV a molecule (47% to 57% of the mean size). Their spread doesn't show this error, and how it's shared among the steps is unknown.", "A random 162 steps were searched again on PET-MAD alone, about three times as hard and from another seed. In rev-vdW-DF2 its top was over 0.1 eV lower (about 14% of a typical barrier) in 24, and that much higher in 11. Only 10 of the lower ones were converged saddles that lead to the products, and those were at most 0.5 eV lower.", "As a test of the program alone, VASP made r²SCAN+rVV10 single points on the same structures for 1099 steps of smaller fragments without spin. Its barriers differed from our DFT code's by a mean 0.004 eV (0.6% of their mean size), and by at most 0.03."], "outcome": "The top is a saddle that was converged on DFT's forces, with a negative curvature along its mode. DFT relaxations from its two sides gave the structures before and after it. Those could stop at 0.05 eV/Å, so either may be a shelf and no true minimum.", "top_above_the_reactants_eV": {"rev-vdW-DF2": 1.46, "r²SCAN+rVV10": 1.62, "optB88-vdW": 1.43, "RPBE": 1.62, "range": "0.19 eV, 12% of their mean size (0.19 eV without RPBE)"}, "reaction_energy_eV": {"rev-vdW-DF2": 0.79, "r²SCAN+rVV10": 0.85, "optB88-vdW": 0.81, "RPBE": 1.38, "range": "0.59 eV, 62% of their mean size (0.06 eV without RPBE)", "signs": "agree"}, "rates": {"about": "By transition-state theory, at kT/h over the highest in free energy of the top and the two sides, with no tunnelling, diffusion or count of equivalent paths. Where two fragments meet, a constant is per site, and is to be multiplied by both coverages. The adsorbate's atoms vibrate harmonically on a rigid slab, with imaginary modes and those under 50 cm⁻¹ raised to that, which understates the entropy of what is loosely bound.", "°C": [200, 300, 400], "forward": {"rev-vdW-DF2_zero_point_change_to_the_top_eV": -0.07, "rev-vdW-DF2_prefactor_over_the_top_at_300_°C_per_s": "6.9e+12", "log10_rate_constant_per_s": {"rev-vdW-DF2": [-2.1, 0.5, 2.4], "r²SCAN+rVV10": [-3.8, -0.9, 1.2], "optB88-vdW": [-1.8, 0.8, 2.6], "RPBE": [-3.7, -0.8, 1.2], "range": [2.0, 1.7, 1.4], "range_without_RPBE": [2.0, 1.7, 1.4]}}, "backward": {"rev-vdW-DF2_zero_point_change_to_the_top_eV": -0.04, "rev-vdW-DF2_prefactor_over_the_top_at_300_°C_per_s": "5.2e+13", "log10_rate_constant_per_s": {"rev-vdW-DF2": [6.9, 8.1, 9.0], "r²SCAN+rVV10": [5.9, 7.3, 8.3], "optB88-vdW": [7.4, 8.6, 9.4], "RPBE": [11.5, 12.0, 12.3], "range": [5.6, 4.7, 4.0], "range_without_RPBE": [1.5, 1.3, 1.1]}}}, "in_rev-vdW-DF2": {"apart": {"Co(tmeda)*": "Co to 3 Co", "Co*": "Co to 3 Co", "tmeda*": "N to 1 Co (×2)"}, "along_the_path": {"before": {"eV_against_the_top_on_the_structures_mesh": -1.45, "parting_Co1–N6_Å": 2.2, "bonded": "Co to 3 Co"}, "top": {"eV_against_the_top_on_the_structures_mesh": 0.0, "parting_Co1–N6_Å": 3.08, "bonded": "Co to 3 Co"}, "after": {"eV_against_the_top_on_the_structures_mesh": -0.15, "parting_Co1–N6_Å": 3.65, "bonded": "Co to 3 Co"}}, "at_the_top": {"bonds_to_the_slab_Å": {"Co1–Co(s)": [2.22, 2.23, 2.26]}, "own_bonds_Å": {"C2–N6": 1.46, "N6–C7": 1.46, "N6–C11": 1.46, "C11–C14": 1.53, "C14–N17": 1.49, "N17–C18": 1.47, "N17–C22": 1.47}, "bader_charge_e": 0.03, "bader_charges_e": {"Co1": 0.08, "C2": 0.3, "N6": -0.95, "C7": 0.32, "C11": 0.34, "C14": 0.3, "N17": -0.93, "C18": 0.3, "C22": 0.3}, "work_function_eV": {"clean": 5.21, "with_it": 3.48}, "d_band_centre_of_the_bonded_atoms_when_clean_eV": -1.39, "moment_of_the_cell_μB": {"clean": 106.89, "with_it": 108.62}, "largest_move_of_a_slab_atom_Å": 0.16, "wavenumbers_cm-1": "41i 48 54 61 63 96 104 118 124 144 169 239 249 268 275 311 333 346 350 404 412 450 456 559 756 789 901 938 987 1010 1012 1017 1064 1070 1085 1115 1130 1146 1190 1211 1231 1277 1311 1357 1366 1376 1382 1395 1400 1403 1408 1415 1417 1423 1430 1432 1436 1443 1449 2790 2801 2810 2816 2832 2844 2848 2899 2942 2944 2958 2962 2971 2988 2990 2994", "structure_Å": "Co1 0.00 0.00 1.68; C2 -3.95 0.97 3.20; H3 -4.39 0.84 4.21; H4 -4.34 0.19 2.54; H5 -4.29 1.94 2.79; N6 -2.49 0.91 3.25; C7 -2.10 -0.42 3.71; H8 -2.47 -0.63 4.74; H9 -0.99 -0.51 3.74; H10 -2.48 -1.19 3.02; C11 -1.95 1.93 4.14; H12 -2.49 1.89 5.11; H13 -0.91 1.67 4.37; C14 -2.03 3.38 3.66; H15 -2.03 4.00 4.58; H16 -3.00 3.58 3.16; N17 -0.96 3.90 2.77; C18 -1.01 5.37 2.90; H19 -0.23 5.83 2.27; H20 -0.84 5.68 3.95; H21 -1.99 5.74 2.57; C22 0.37 3.45 3.19; H23 0.56 3.65 4.27; H24 0.51 2.38 2.97; H25 1.13 4.00 2.60; Co(s) -1.21 -0.77 -0.02; Co(s) 1.37 -0.74 0.04; Co(s) 0.11 1.48 0.00"}}, "run_times": ["a search for a fragment's poses with the learned potential PET-MAD (89 atoms): 825 s on 16 vCPUs (AMD EPYC).", "a search for a step's saddles with the learned potential PET-MAD (89 atoms): 7,276 s on 16 vCPUs (Intel Xeon).", "rev-vdW-DF2 search for a saddle and its ends in our DFT code, with the learned potential PET-MAD choosing the steps, 2 runs (89 atoms): 1,928 to 10,350 s each on 16 vCPUs (AMD EPYC, Intel Xeon).", "rev-vdW-DF2 relaxation of a slab in our DFT code (64 atoms): 82 s on 16 vCPUs (Intel Xeon).", "rev-vdW-DF2 single point on a slab in our DFT code, with a search for lower electronic states, 3 runs (64 to 89 atoms): 125 to 431 s each on 16 vCPUs (AMD EPYC, Intel Xeon).", "r²SCAN+rVV10 single point on a slab in our DFT code, with a search for lower electronic states, 2 runs (64 to 89 atoms): 301 to 701 s each on 16 vCPUs (AMD EPYC, Intel Xeon).", "optB88-vdW single point on a slab in our DFT code, with a search for lower electronic states, 2 runs (64 to 89 atoms): 136 to 319 s each on 16 vCPUs (AMD EPYC, Intel Xeon).", "RPBE single point on a slab in our DFT code, with a search for lower electronic states, 2 runs (64 to 89 atoms): 103 to 331 s each on 16 vCPUs (AMD EPYC).", "searches for saddles and their ends with a learned potential, and not DFT (89 atoms): 30 s on one shared H100.", "rev-vdW-DF2 force constants of an adsorbate by finite differences in our DFT code, 5 runs (89 atoms): 932 to 2,343 s each on 16 vCPUs (AMD EPYC, Intel Xeon)."]}